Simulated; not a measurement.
{"formula": "Sc4C2ON", "space_group": "I-4m2", "property": "Bader charges", "method": {"name": "r²SCAN, with Bader's analysis of the density", "program": "our DFT code", "known_error": "In our tests on over 100 crystals, our DFT code's and VASP's mean charges of an element differed by 0.01 e in the median, and by about 0.3 e at most, in perchlorates, where our DFT code's match a calculation with all the electrons."}, "notes": ["Sites are numbered by element in the order of the structure's list, and are given only where an element's atoms differ by 0.05 e or more.", "A Bader charge is not an oxidation state: in a salt it's usually smaller, and in an alloy it also counts how the atoms share the space.", "Our own script averages the atoms' charges, and gives any maximum of the density on a bond between two like atoms of a non-metal or metalloid to those atoms.", "Electrons between the atoms, as in an electride, count as an atom's unless the density has a maximum there."], "values": {"mean_charges_e": {"Sc": 1.8, "C": -1.95, "O": -1.47, "N": -1.85}, "charges_of_unlike_sites_e": {"C1": -1.98, "C2": -1.91}, "mean_basin_volumes_Å3": {"Sc": 9.0, "C": 16.1, "O": 12.7, "N": 14.4}}, "structure": {"cell": {"a": 4.566, "c": 9.166}, "sites": [["Sc", "4e", 0, 0, 0.2504], ["Sc", "4f", 0, 0.5, 0.5052], ["C", "2a", 0, 0, 0], ["C", "2c", 0, 0.5, 0.25], ["O", "2b", 0, 0, 0.5], ["N", "2d", 0, 0.5, 0.75]], "relaxed_in": "r²SCAN", "starting_structure": "a calculated one from the Alexandria database"}, "ground_state": {"method": "r²SCAN", "program": "our DFT code", "energy_above_hull_meV_per_atom": 89, "magnetic_order": "none"}, "run_times": {"this_property": ["Our DFT code, r²SCAN single point with Bader charges (8 atoms, 972 k-points): 37 s on 4 vCPUs (Intel Xeon)."]}}